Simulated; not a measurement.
{"series": "Guests making the same hops into vacancies of amorphous Ru₅₀Ta₅₀, in which only the guest changes", "guest": "Re", "host": "amorphous Ru₅₀Ta₅₀", "what": "One Re atom on a site of Ru or Ta, hopping into a vacancy of that site's element beside it. A real glass needn't diffuse by vacancies, which can close up, above all when it's warm.", "method": "Plane-wave PAW DFT in our DFT code, in neutral cells at the host's own lattice, with a Gaussian smearing of 0.1 eV and no vibrational terms. r²SCAN relaxed the atoms to about 0.025 eV/Å, and ran climbing-image elastic bands to 0.06, at the one k-point (¼, ¼, ¼) and without the program's default test that a top has only one unstable direction. Its energies are single points with a search for lower electronic states, on a shifted 2×2×2 mesh, with a smooth cutoff centred on 510 eV, and are extrapolated to no smearing. PBEsol and RPBE have the same structures, scaled to the host's volume in that functional, with no relaxation or search of their own, so a very low barrier can come out negative. They start from r²SCAN's state, or for a foreign guest from V to Ni afresh, with a moment on it.", "search": "The learned potential PET-MAD-S 1.6 tried 24 random vacancies, each with up to three of its nearest like atoms. 15 stayed open at both ends of a hop with a barrier, and each took its easiest such hop. r²SCAN ran 12 of them for the host's own atom, and these are among those that it confirmed. So they aren't a fair sample of all its sites, and probably favour that atom over a guest. A guest starts from that atom's band. The potential also relaxed three bowed paths for it, and r²SCAN ran the lowest that went another way, if that was about as low. Other neighbours' hops, and the vacancy's way back round the guest, weren't tried.", "definitions": "The substitution energy is that of exchanging a host atom for the guest, with both elements as reservoirs. It and the binding count from any lower state to which the host relaxed once its atom was put back (host_settled_by_eV). A vacancy's formation energy is against its own element too. The binding is positive where the guest makes the vacancy cheaper to form. The barrier is the path's top over its start. The activation over the host's own atom is the guest's barrier, less that atom's on the same hop and less the binding. An element's reference is its crystal, relaxed in each functional: hexagonal close-packed Re; hexagonal close-packed Ru; body-centred cubic Ta. A rate is (kT/h) exp(−barrier/kT), with that prefactor assumed, for a guest that is already at the start. It ignores the hop back, and so is no rate of diffusion. Neighbours lie within 0.45 Å of the sum of the two covalent radii. Charges and volumes are Bader's, and are null where the program warned of unstable basins at or beside the guest, and for Be, whose charges proved erratic. Moments are Hirshfeld's, and in a host that is otherwise no magnet a small one on the cell alone may be an artefact. atoms_near lists those within 3.6 Å of the guest, by their x, y and z from it in Å. band is at the one k-point, and gives each image's distance of the guest from its start in Å, and its energy in eV. Of the other bands, an unfinished one was usually stopped as too high, so its top is no saddle, and one to no well ends under 0.05 eV below its top. band's_warnings are the program's own codes. estimated_change_at_a_relaxed_volume_eV comes from the pressures and the bulk modulus, and isn't included in any value.", "lab_check": "This missed its check. In 14 cases in glasses of metals alone, changes between guests in the main method's mean activation over the host's own atom were set against those in measured activation energies of diffusion (Hahn et al., 1987; Dörner and Mehrer, 1991; Sharma et al., 1994; Faupel et al., 2003). They were off by a mean of 0.28 eV, or 99% of their measured size, and 3 of the 6 over 0.3 eV had the right sign. No barrier, binding, substitution energy or vacancy's energy was checked by itself.", "known_errors": "Sites differ, and one guest's barriers in one host scatter by a median 60% of their mean. A missed path leaves a barrier too high. Twice as many bowed paths from another seed moved 48 barriers by a mean of 0.000 eV (0.0% of their mean size). Going from the one k-point to the mesh moved 1309 barriers of voids and vacancies by a mean of 0.05 eV (5% of their mean size), and a 3×3×3 mesh then moved 16 voids' barriers by a mean of 0.02 eV (1% of their mean size). VASP's r²SCAN, on the same structures, differed from 23 barriers by a mean of 0.005 eV (0.5% of their mean size). The test of a top's order left 13 voids' barriers unchanged, 12 of them in metallic glasses. Three more, in trial cells of nitrides, gave no comparison, as the repeat found a lower start. No larger cell was tried.", "the_host": {"cells": "3 periodic cells with no surface, chosen from four or five for a low energy and no strong Bragg peak, though so small a cell can be partly ordered or demixed. Learned potentials quenched them from the melt (NEP89, under 1 GPa, at about 9 K/ps; PET-MAD-S 1.6 at about 60 and 70 K/ps). The learned PET-MAD-S 1.6 annealed each briefly and kept whichever of 550 or more local disturbances, swaps of unlike atoms among them, lowered it, and r²SCAN relaxed it to about zero stress. Such a glass can still settle further, and a deposited film can be more porous, less pure or crystalline.", "atoms_in_a_cell": {"Ru": 50, "Ta": 50}, "in_r²SCAN_without_spin": {"density_g_cm3": 14.5, "one_cell's_rough_bulk_modulus_GPa": 250, "states_at_the_Fermi_level_per_eV_and_atom": 0.72, "mean_Bader_charges_e": {"Ru": -1.0, "Ta": 1.0}}}, "over_the_hops": {"on_Ru_sites": {"substitution_energy_eV": {"count": 2, "mean": {"r²SCAN": 0.39, "PBEsol": 0.38, "RPBE": 0.38}, "r²SCAN's_range": [0.37, 0.41], "r²SCAN's_standard_error": 0.02, "methods'_agreement_beyond_0.05_eV": {"on_each_member's_sign": {"agree": 2, "disagree": 0}, "on_each_pair's_order": {"agree": 0, "disagree": 0, "too_close_to_tell": 1}}}, "binding_to_the_vacancy_eV": {"count": 2, "mean": {"r²SCAN": -0.2, "PBEsol": -0.19, "RPBE": -0.2}, "r²SCAN's_range": [-0.29, -0.11], "r²SCAN's_standard_error": 0.09, "methods'_agreement_beyond_0.05_eV": {"on_each_member's_sign": {"agree": 2, "disagree": 0}, "on_each_pair's_order": {"agree": 1, "disagree": 0}}}, "barrier_eV": {"count": 2, "mean": {"r²SCAN": 0.7, "PBEsol": 0.63, "RPBE": 0.62}, "r²SCAN's_range": [0.17, 1.22], "r²SCAN's_standard_error": 0.52, "methods'_agreement_beyond_0.05_eV": {"on_each_member's_sign": {"agree": 2, "disagree": 0}, "on_each_pair's_order": {"agree": 1, "disagree": 0}}}, "activation_over_the_host's_own_atom_eV": {"count": 2, "mean": {"r²SCAN": 0.2, "PBEsol": 0.16, "RPBE": 0.2}, "r²SCAN's_range": [0.14, 0.26], "r²SCAN's_standard_error": 0.06, "methods'_agreement_beyond_0.05_eV": {"on_each_member's_sign": {"agree": 2, "disagree": 0}, "on_each_pair's_order": {"agree": 1, "disagree": 0}}}}, "on_Ta_sites": {"substitution_energy_eV": {"count": 2, "mean": {"r²SCAN": 0.54, "PBEsol": 0.58, "RPBE": 0.55}, "r²SCAN's_range": [0.05, 1.03], "r²SCAN's_standard_error": 0.49, "methods'_agreement_beyond_0.05_eV": {"on_each_member's_sign": {"agree": 1, "disagree": 0, "too_close_to_tell": 1}, "on_each_pair's_order": {"agree": 1, "disagree": 0}}}, "binding_to_the_vacancy_eV": {"count": 1, "mean": {"r²SCAN": -0.04, "PBEsol": -0.06, "RPBE": -0.04}, "methods'_agreement_beyond_0.05_eV": {"on_each_member's_sign": {"agree": 0, "disagree": 0, "too_close_to_tell": 1}}}, "barrier_eV": {"count": 1, "mean": {"r²SCAN": 1.29, "PBEsol": 1.21, "RPBE": 1.2}, "methods'_agreement_beyond_0.05_eV": {"on_each_member's_sign": {"agree": 1, "disagree": 0}}}, "activation_over_the_host's_own_atom_eV": {"count": 1, "mean": {"r²SCAN": 0.16, "PBEsol": 0.26, "RPBE": 0.17}, "methods'_agreement_beyond_0.05_eV": {"on_each_member's_sign": {"agree": 1, "disagree": 0}}}}}, "hops": [{"hop": 1, "cell": 1, "between_sites_of": "Ru", "barrier_eV": {"r²SCAN": 0.17, "PBEsol": 0.17, "RPBE": 0.14}, "end_over_start_eV": {"r²SCAN": -1.11, "PBEsol": -1.27}, "substitution_energy_eV": {"r²SCAN": 0.41, "PBEsol": 0.41, "RPBE": 0.4}, "binding_to_the_vacancy_eV": {"r²SCAN": -0.29, "PBEsol": -0.27, "RPBE": -0.29}, "activation_over_the_host's_own_atom_eV": {"r²SCAN": 0.26, "PBEsol": 0.2, "RPBE": 0.24}, "barrier_of_the_host's_own_atom_eV": {"r²SCAN": 0.21, "PBEsol": 0.24, "RPBE": 0.19}, "vacancy's_formation_energy_with_no_guest_eV": {"r²SCAN": 2.15, "PBEsol": 2.3, "RPBE": 2.03}, "log10_of_the_hop's_rate_per_s": {"100 °C": {"r²SCAN": 10.6, "PBEsol": 10.6, "RPBE": 11.0, "spread": 0.4}, "400 °C": {"r²SCAN": 11.9, "PBEsol": 11.9, "RPBE": 12.1, "spread": 0.2}}, "in_r²SCAN": {"with_no_vacancy": {"distance_from_the_site_Å": 0.1, "neighbours": {"Ru": {"count": 6, "shortest_Å": 2.55, "mean_Å": 2.75}, "Ta": {"count": 6, "shortest_Å": 2.61, "mean_Å": 2.82}}, "charge_e": -0.65, "volume_Å³": 17.3, "moment_μB": 0.0}, "at_the_start": {"neighbours": {"Ru": {"count": 5, "shortest_Å": 2.56, "mean_Å": 2.93}, "Ta": {"count": 7, "shortest_Å": 2.48, "mean_Å": 2.91}}, "charge_e": -0.82, "volume_Å³": 20.1, "moment_μB": 0.0, "atoms_near": "Ta 0.39 2.17 1.13; Ru -1.81 -1.58 -0.90; Ta 1.65 -0.85 2.01; Ta 1.85 1.29 -1.54; Ta -2.44 0.44 1.26; Ru 2.39 -1.38 -0.80; Ru -1.00 -2.11 1.69; Ta 0.17 -1.16 -2.64; Ta 0.32 -3.11 -0.20; Ru -0.45 0.23 3.13; Ru 2.87 1.13 0.79; Ru 0.20 3.27 -1.37"}, "at_the_top": {"neighbours": {"Ru": {"count": 4, "shortest_Å": 2.46, "mean_Å": 3.04}, "Ta": {"count": 8, "shortest_Å": 2.56, "mean_Å": 2.98}}, "charge_e": -0.94, "volume_Å³": 21.3, "moment_μB": 0.0, "atoms_near": "Ru -1.36 -2.04 -0.15; Ta 0.90 1.61 1.78; Ta 0.74 -1.54 -2.04; Ta 2.40 0.95 -0.82; Ta -0.03 1.40 -2.46; Ta -2.03 0.14 2.03; Ru 0.75 2.91 -0.67; Ta -2.27 -0.25 -2.12; Ru 2.75 -1.67 -0.08; Ru -1.28 2.93 1.14; Ru -0.53 -2.46 2.40; Ta 2.06 -1.16 2.55"}, "moving_most_across_the_top": "the guest", "at_the_end": {"neighbours": {"Ru": {"count": 5, "shortest_Å": 2.63, "mean_Å": 2.9}, "Ta": {"count": 7, "shortest_Å": 2.58, "mean_Å": 2.93}}, "charge_e": -0.84, "volume_Å³": 20.0, "moment_μB": 0.0}, "jump_Å": 2.13, "neighbours_left_behind": 6, "other_atoms_that_moved_over_1_Å": [], "band": [[0.0, 0.0], [0.4, 0.07], [0.9, 0.25], [1.4, -0.2], [1.9, -0.76], [2.1, -0.9], [2.1, -1.03]], "moved_with_spin": false, "rise_in_the_cell's_pressure_from_start_to_top_GPa": -0.06, "estimated_change_at_a_relaxed_volume_eV": {"barrier": 0.0}}}, {"hop": 2, "cell": 1, "between_sites_of": "Ta", "no_barrier": "Beside this guest, a host atom (Ru) moved into the vacancy, so the guest doesn't make this hop.", "no_binding": "The vacancy didn't stay open beside this guest.", "substitution_energy_eV": {"r²SCAN": 0.05, "PBEsol": 0.17, "RPBE": 0.11}, "barrier_of_the_host's_own_atom_eV": {"r²SCAN": 0.49, "PBEsol": 0.47, "RPBE": 0.48}, "vacancy's_formation_energy_with_no_guest_eV": {"r²SCAN": 2.5, "PBEsol": 2.61, "RPBE": 2.3}, "in_r²SCAN": {"with_no_vacancy": {"distance_from_the_site_Å": 0.1, "neighbours": {"Ru": {"count": 7, "shortest_Å": 2.73, "mean_Å": 2.97}, "Ta": {"count": 7, "shortest_Å": 2.56, "mean_Å": 2.92}}, "charge_e": -0.66, "volume_Å³": 18.7, "moment_μB": 0.0}, "at_the_start": {"neighbours": {"Ru": {"count": 7, "shortest_Å": 2.75, "mean_Å": 2.86}, "Ta": {"count": 6, "shortest_Å": 2.56, "mean_Å": 2.87}}, "charge_e": -0.59, "volume_Å³": 17.7, "moment_μB": 0.0}}}, {"hop": 3, "cell": 2, "between_sites_of": "Ru", "barrier_eV": {"r²SCAN": 1.22, "PBEsol": 1.08}, "end_over_start_eV": {"r²SCAN": 0.04, "PBEsol": 0.11, "RPBE": 0.11}, "substitution_energy_eV": {"r²SCAN": 0.37, "PBEsol": 0.35, "RPBE": 0.36}, "binding_to_the_vacancy_eV": {"r²SCAN": -0.11, "PBEsol": -0.11, "RPBE": -0.11}, "activation_over_the_host's_own_atom_eV": {"r²SCAN": 0.14, "PBEsol": 0.11, "RPBE": 0.17}, "barrier_of_the_host's_own_atom_eV": {"r²SCAN": 1.19, "PBEsol": 1.08, "RPBE": 1.04}, "vacancy's_formation_energy_with_no_guest_eV": {"r²SCAN": 2.29, "PBEsol": 2.21, "RPBE": 2.06}, "log10_of_the_hop's_rate_per_s": {"100 °C": {"r²SCAN": -3.6, "PBEsol": -1.8, "RPBE": -2.0, "spread": 1.8}, "400 °C": {"r²SCAN": 4.0, "PBEsol": 5.0, "RPBE": 4.9, "spread": 1.0}}, "in_r²SCAN": {"with_no_vacancy": {"distance_from_the_site_Å": 0.1, "neighbours": {"Ru": {"count": 5, "shortest_Å": 2.48, "mean_Å": 2.72}, "Ta": {"count": 7, "shortest_Å": 2.68, "mean_Å": 2.88}}, "charge_e": -0.73, "volume_Å³": 18.1, "moment_μB": 0.0}, "at_the_start": {"neighbours": {"Ru": {"count": 4, "shortest_Å": 2.58, "mean_Å": 2.78}, "Ta": {"count": 8, "shortest_Å": 2.63, "mean_Å": 2.93}}, "charge_e": -0.95, "volume_Å³": 19.9, "moment_μB": 0.0, "atoms_near": "Ru -0.02 0.06 2.58; Ta 2.43 0.92 0.42; Ta -2.45 -0.98 -0.59; Ta -1.97 1.57 1.06; Ta 0.25 2.76 -0.48; Ru -0.71 -0.98 -2.54; Ru -1.83 1.42 -1.62; Ta 0.67 -2.60 -0.99; Ru 1.86 -1.71 1.39; Ta -0.82 -2.50 1.52; Ta 1.05 1.05 -2.70; Ta 0.94 2.42 2.43"}, "at_the_top": {"neighbours": {"Ru": {"count": 4, "shortest_Å": 2.57, "mean_Å": 2.8}, "Ta": {"count": 8, "shortest_Å": 2.57, "mean_Å": 3.14}}, "charge_e": -0.6, "volume_Å³": 20.6, "moment_μB": 0.0, "atoms_near": "Ru 0.67 -1.45 2.01; Ta 1.37 1.51 1.57; Ta -0.66 -2.60 -0.46; Ru -1.18 0.54 2.42; Ta -0.30 1.53 -2.26; Ru -1.95 -0.51 -1.87; Ta -0.97 2.93 0.29; Ru 1.66 2.54 -0.89; Ta 2.17 -2.24 -0.55; Ta 3.44 0.32 -0.89"}, "moving_most_across_the_top": "the guest", "at_the_end": {"neighbours": {"Ru": {"count": 5, "shortest_Å": 2.89, "mean_Å": 3.01}, "Ta": {"count": 8, "shortest_Å": 2.6, "mean_Å": 2.9}}, "charge_e": -0.94, "volume_Å³": 20.4, "moment_μB": 0.0}, "jump_Å": 2.98, "neighbours_left_behind": 7, "other_atoms_that_moved_over_1_Å": [], "band": [[0.0, 0.0], [0.3, 0.1], [0.9, 0.66], [1.5], [2.2, 0.81], [2.6, 0.59], [3.0, 0.14], [3.0, 0.03], [3.0, -0.03], [3.0, -0.13], [3.0, -0.22]], "moved_with_spin": false, "rise_in_the_cell's_pressure_from_start_to_top_GPa": -0.3, "estimated_change_at_a_relaxed_volume_eV": {"barrier": -0.01}}}, {"hop": 4, "cell": 3, "between_sites_of": "Ta", "barrier_eV": {"r²SCAN": 1.29, "PBEsol": 1.21, "RPBE": 1.2}, "end_over_start_eV": {"r²SCAN": -0.35, "PBEsol": -0.54, "RPBE": -0.32}, "substitution_energy_eV": {"r²SCAN": 1.03, "PBEsol": 0.98, "RPBE": 1.0}, "binding_to_the_vacancy_eV": {"r²SCAN": -0.04, "PBEsol": -0.06, "RPBE": -0.04}, "activation_over_the_host's_own_atom_eV": {"r²SCAN": 0.16, "PBEsol": 0.26, "RPBE": 0.17}, "barrier_of_the_host's_own_atom_eV": {"r²SCAN": 1.18, "PBEsol": 1.02, "RPBE": 1.07}, "vacancy's_formation_energy_with_no_guest_eV": {"r²SCAN": 3.33, "PBEsol": 3.53, "RPBE": 3.11}, "log10_of_the_hop's_rate_per_s": {"100 °C": {"r²SCAN": -4.6, "PBEsol": -3.5, "RPBE": -3.4, "spread": 1.2}, "400 °C": {"r²SCAN": 3.5, "PBEsol": 4.1, "RPBE": 4.1, "spread": 0.6}}, "in_r²SCAN": {"with_no_vacancy": {"distance_from_the_site_Å": 0.1, "neighbours": {"Ru": {"count": 9, "shortest_Å": 2.62, "mean_Å": 2.88}, "Ta": {"count": 6, "shortest_Å": 2.69, "mean_Å": 3.13}}, "charge_e": -0.15, "volume_Å³": 17.6, "moment_μB": 0.0}, "at_the_start": {"neighbours": {"Ru": {"count": 8, "shortest_Å": 2.64, "mean_Å": 2.81}, "Ta": {"count": 5, "shortest_Å": 2.7, "mean_Å": 3.08}}, "charge_e": -0.15, "volume_Å³": 18.0, "moment_μB": 0.0, "atoms_near": "Ru 1.12 0.28 -2.37; Ru -2.50 -0.03 0.86; Ru -1.36 2.31 0.08; Ta 1.50 -0.29 2.23; Ru -1.97 -1.03 -1.56; Ru 0.76 -2.22 -1.69; Ru 0.93 -2.57 0.99; Ru -0.90 1.15 2.59; Ru 2.75 1.26 0.00; Ta -1.39 1.34 -2.43; Ta 2.84 -1.22 -0.44; Ta 0.96 2.53 1.66; Ta 1.11 2.78 -1.38; Ru -1.36 -1.73 2.62"}, "at_the_top": {"neighbours": {"Ru": {"count": 6, "shortest_Å": 2.44, "mean_Å": 2.62}, "Ta": {"count": 5, "shortest_Å": 2.67, "mean_Å": 3.38}}, "charge_e": 0.01, "volume_Å³": 18.7, "moment_μB": 0.0, "atoms_near": "Ru 2.03 -1.23 0.56; Ru -1.88 1.53 0.54; Ru -0.84 -0.20 2.33; Ru -1.20 0.66 -2.12; Ta 1.89 1.32 1.35; Ru 1.57 -0.74 -2.14; Ru 1.44 1.88 -1.94; Ta 1.11 -3.10 -0.96; Ta -0.38 -1.90 -3.00; Ta -3.46 0.07 -0.91; Ru -0.35 3.55 -0.35"}, "moving_most_across_the_top": "the guest", "at_the_end": {"neighbours": {"Ru": {"count": 9, "shortest_Å": 2.49, "mean_Å": 2.86}, "Ta": {"count": 5, "shortest_Å": 2.86, "mean_Å": 3.16}}, "charge_e": 0.01, "volume_Å³": 17.6, "moment_μB": 0.0}, "jump_Å": 3.32, "neighbours_left_behind": 10, "other_atoms_that_moved_over_1_Å": [], "band": [[0.0, 0.0], [0.3, 0.13], [0.7, 0.22], [1.2, 0.96], [1.8], [2.6, 0.86], [3.2, -0.18], [3.3, -0.3]], "moved_with_spin": false, "rise_in_the_cell's_pressure_from_start_to_top_GPa": -0.18, "estimated_change_at_a_relaxed_volume_eV": {"barrier": -0.01}}}], "run_times": ["r²SCAN relaxations and elastic bands in our DFT code, for a hop into a vacancy, 4 runs (99 atoms): 35 to 49 s each on one H200.", "searches for lower electronic states, and single points in r²SCAN, PBEsol and RPBE, in our DFT code, 7 runs (99 to 100 atoms): 46 to 170 s each on one H200.", "a search for paths on the learned potential PET-MAD-S 1.6, 4 runs (99 atoms): 389 to 841 s each on 4 vCPUs (AMD EPYC, Intel Xeon).", "r²SCAN relaxations and elastic bands in our DFT code, for a hop into a vacancy, 4 runs (99 atoms): 36 to 52 s each on one H100.", "searches for lower electronic states, and single points in r²SCAN, PBEsol and RPBE, in our DFT code, 8 runs (99 to 100 atoms): 53 to 199 s each on one H100.", "r²SCAN relaxations in our DFT code, of a guest on the host's site, 4 runs (100 atoms): 248 to 489 s each on 8 vCPUs (AMD EPYC, Intel Xeon).", "r²SCAN relaxation of an element's crystal in our DFT code, 3 runs (1 to 2 atoms): 11 to 13 s each on 8 vCPUs (AMD EPYC).", "PBEsol relaxation of an element's crystal in our DFT code, 3 runs (1 to 2 atoms): 8 to 9 s each on 8 vCPUs (AMD EPYC).", "RPBE relaxation of an element's crystal in our DFT code, 3 runs (1 to 2 atoms): 8 to 10 s each on 8 vCPUs (AMD EPYC)."]}